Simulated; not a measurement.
{"formula": "Sr8Pd2Au", "space_group": "C2/m", "property": "electric field gradients and quadrupole couplings", "method": {"name": "r²SCAN", "program": "our DFT code", "known_error": "These runs use's own PAW data, which differ from the ground state's."}, "notes": ["The gradients are for atoms at rest. Vzz is the tensor's principal value of largest size. A coupling is the size of eQVzz/h, for the isotope's tabulated quadrupole moment Q (Stone, IAEA, INDC(NDS)-0833, 2021). A site's number counts its element's sites in the structure's order.", "Spin–orbit coupling is left out, which can move the gradients at and beside Au. In our tests it moved some heavy elements' by next to nothing, and Bi's in Bi₂Se₃ by over half."], "caution": "Some of these results are doubtful; see the notes after them.", "values": {"sites": {"Sr1": {"Vzz_1e21_V_per_m2": -6.74, "asymmetry": 0.04, "isotope": "87Sr", "quadrupole_coupling_size_MHz": 49.7, "highest_NQR_line_MHz": 8.28}, "Sr2": {"Vzz_1e21_V_per_m2": -3.26, "asymmetry": 0.56, "isotope": "87Sr", "quadrupole_coupling_size_MHz": 24.0, "highest_NQR_line_MHz": 3.9}, "Sr3": {"Vzz_1e21_V_per_m2": 4.5, "asymmetry": 0.8, "isotope": "87Sr", "quadrupole_coupling_size_MHz": 33.2, "highest_NQR_line_MHz": 5.24}, "Pd": {"Vzz_1e21_V_per_m2": -3.68, "asymmetry": 0.12, "isotope": "105Pd", "quadrupole_coupling_size_MHz": 58.7, "highest_NQR_line_MHz": 17.6}, "Au": {"Vzz_1e21_V_per_m2": -8.51, "asymmetry": 0.67, "Vzz_axis": "along b", "isotope": "197Au", "quadrupole_coupling_size_MHz": 113, "highest_NQR_line_MHz": 60.4}}}, "structure": {"cell": {"a": 13.555, "b": 9.496, "c": 7.471, "beta": 107.22}, "sites": [["Sr", "4i", 0.1378, 0, 0.7431], ["Sr", "4i", 0.4193, 0, 0.2395], ["Sr", "8j", 0.1477, 0.2121, 0.2614], ["Pd", "4i", 0.3069, 0, 0.5406], ["Au", "2a", 0, 0, 0]], "relaxed_in": "r²SCAN", "starting_structure": "a calculated one from the Alexandria database"}, "ground_state": {"method": "r²SCAN", "program": "our DFT code", "energy_above_hull_meV_per_atom": 31, "magnetic_order": "none"}, "notes_on_the_results": {"notes": ["By Löwdin's projections in our DFT code, Au's d orbitals hold 9.67 electrons, and dxy + dx²−y² − (dxz + dyz)/2 − dz² is −0.01, with z along the axis of Vzz. These counts move charge from anions to cations, so they compare only between sites with like neighbours, and to about 0.03 electron. A positive imbalance makes Vzz more positive, but uneven p orbitals, which aren't counted, often outweigh it.", "The gradient at Pd is what is left of large parts that cancel. In our repeats of gradients over 0.3 × 10²¹ V/m² that passed our other checks, our DFT code's and VASP's sizes differed by over a quarter at 3 of 36 sites of Pd.", "The gradient at Au is less sure than the known error says. Those of linear gold(I) were 11 to 38% too small, and those of square-planar gold(III) up to 1.9 mm/s off, most of all where the measured one is near zero.", "At Sr1, Sr2, Sr3 and Pd, a coarser mesh of k-points may change the gradient by up to a quarter, or by 0.04 × 10²¹ V/m² where it is small."]}, "run_times": {"this_property": ["Our DFT code, r²SCAN single point with electric field gradients (11 atoms, 441 k-points): 2.3 min on 4 vCPUs (Intel Xeon).", "Our DFT code, r²SCAN single point with electric field gradients on a coarser k-mesh as a check (11 atoms, 196 k-points): 56 s on 4 vCPUs (Intel Xeon).", "Our DFT code, r²SCAN single point (11 atoms, 196 k-points): 21 s on 16 vCPUs (AMD EPYC).", "Together these used 18 vCPU-minutes."]}}